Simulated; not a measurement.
{"material": "amorphous SrTiO₃", "defect": "H in place of O", "method": "These results are calculated by density functional theory, in the hybrid HSE06 unless a key names another functional. The film is modelled by 6 periodic cells, with no surface, which were chosen from 8 for a low energy and a wide gap. First the learned potential PET-MAD-S 1.6 quenched them from the melt at about 60 K/ps, with springs to keep hot anions from pairing. r²SCAN then aged each by keeping whichever of over 100 local disturbances lowered it, and r²SCAN+rVV10 relaxed it to zero stress. Plain r²SCAN then relaxed its atoms once more. Each site is a random O atom of a cell. The film only relaxes about the defect, and isn't melted or annealed with it, so an impurity that was there during growth may be bonded otherwise. Our plane-wave PAW DFT code relaxed each charge at fixed volume and spin, first in r²SCAN (500 eV) from distorted starts and from the neighbouring charges' structures, and then in HSE06 (450 eV) from the best of those, at Γ. Spin–orbit coupling and zero-point motion are left out. Charged cells have Kumagai and Oba's correction, and vertical levels that of Gake et al., both in our own code, with the film's dielectric constants from perturbation theory in r²SCAN, at Γ in one to three of its cells.", "known_error": "In our tests, mostly on vacancies, H and main-group guests in oxides and nitrides, a site's thermodynamic level in HSE06 moved by 0.05 eV in VASP at the same structures (root mean square), by 0.2 in a cell four times as large, and by 0.2 with 60% more starts, which moved a mean of six sites by 0.1. Most hardly moved, and a few by 1 eV or more. Those starts moved HSE06's vertical levels by 0.4 eV, and formation energies in both HSE06 and r²SCAN by 0.2, apart from two sites in Si₃N₄. Where we compared them, HSE06's gaps of such cells lay from about 1.5 eV under measured ones (SiO₂ and AlN) to about 1 over (Nb₂O₅), so whether a level near an edge is in a real film's gap isn't settled.", "check_against_measurements": "In HSE06, eleven vertical levels in amorphous oxides were 0.9 eV from measured absorption, photoemission and detrapping energies (root mean square), which misses our bar of 0.6, though an absorption also has the attraction that these leave out. The error in a change was 1.2 eV, against 2.1 for predicting none. HSE06's thermodynamic levels in two silicate glasses failed against redox potentials in melts: under 80% of pairs were in order, and changes were worse than predicting none. A melt compensates each charge and these cells don't, and the errors follow the defect's charge, by about 1 eV for each unit.", "definitions": "A level is the Fermi level at which two relaxed charges are equal in energy, whatever barrier lies between them. A vertical level keeps the atoms of its first charge, and has no attraction between electron and hole. Each method's edges are its own highest filled and lowest empty levels of the same cell with nothing added. They can be tail states, and they and the film's own traps can lie on the miscoordinated atoms that a fast quench leaves. U is the level at which a charge gains an electron less that at which it loses one. It is given only at sites where every carrier is on or beside the defect, so its mean needn't be the difference of the mean levels. A carrier counts as spread if under about half of it lies in a sphere of 15 atoms' volume. So small a cell can't hold a shallow, hydrogen-like state. A state with no unpaired electron is spin-restricted. Each method has its own state of each charge, which is the lowest that it found, except that one with a spread carrier has to be 0.7 eV lower to count, and one with a carrier trapped elsewhere 0.5 eV. Charges that weren't tried can be lower, as the film itself can trap further carriers. A bond is any contact within 0.45 Å of the covalent radii's sum that no third atom bridges at over 80°. Formation energies have the Fermi level at the method's own valence edge, and exchange atoms with H₂ molecules and O₂ molecules. They leave out what the glass itself gained, where undoing the defect shows a gain. An atom's spin or share is that in its Voronoi cell.", "charges_tried": ["+1", "0", "−1"], "site": "1 of 6", "place_angstrom": [4.57, 6.21, 6.35], "bonds_of_the_O_that_was_there_in_r2scan": "Ti at 1.76, Sr at 2.44, Sr at 2.71 Å", "the_host_cells_atoms_by_number_of_bonds_in_r2scan": {"O": {"2": 1, "3": 10, "4": 48, "5": 4}, "Sr": {"5": 1, "6": 8, "7": 9, "8": 2, "9": 1}, "Ti": {"4": 3, "5": 17, "6": 1}}, "structure_before_relaxing_made_from_the_r2scan_host": {"lattice_angstrom": [[11.994, 0.197, -0.07], [0.201, 11.336, -0.005], [-0.07, -0.004, 11.372]], "positions_angstrom": {"O1": [6.09, 8.3, 1.31], "O2": [8.15, 10.13, 2.03], "O3": [11.66, 6.28, 7.57], "O4": [7.98, 3.08, 9.49], "O5": [3.28, 1.08, 1.84], "O6": [11.63, 4.36, 5.38], "O7": [2.01, 10.99, 9.02], "O8": [2.81, 3.85, 11.35], "O9": [4.29, 8.59, 3.77], "O10": [7.09, 2.88, 3.78], "O11": [4.93, 10.62, 11.41], "O12": [2.31, 11.49, 6.18], "O13": [8.12, 6.04, 11.34], "O14": [1.12, 10.56, 0.79], "O15": [10.09, 4.33, 10.76], "O16": [11.24, 0.11, 7.97], "O17": [6.34, 3.1, 7.26], "O18": [0.9, 2.16, 8.48], "O19": [9.25, 8.57, 6.23], "O20": [9.56, 2.93, 4.23], "O21": [7.79, 4.93, 5.82], "O22": [4.37, 6.12, -0.12], "O23": [10.22, 0.07, 12.96], "O24": [8.97, 10.88, 7.54], "O25": [0.01, 1.77, 0.14], "O26": [7.5, 10.69, 4.61], "O27": [1.39, 10.62, 3.68], "O28": [10.06, -0.73, 5.0], "O29": [4.81, 1.34, 4.69], "O30": [5.45, 10.7, 2.8], "O31": [4.74, 3.23, 2.61], "O32": [8.25, 8.43, 8.92], "O33": [5.12, 7.76, 8.53], "O34": [9.58, 11.14, 10.25], "O35": [4.48, 2.45, 9.77], "O36": [12.39, 13.31, 2.86], "O37": [6.13, 3.93, 0.17], "O38": [0.68, 5.22, 2.01], "O39": [6.35, 1.45, 1.65], "O40": [8.4, 3.33, 1.28], "O41": [7.12, 8.16, 4.42], "O42": [5.22, 9.85, 6.03], "O43": [9.83, 8.31, 3.54], "O44": [2.27, 2.15, 4.55], "O45": [6.62, 10.97, 8.75], "O46": [-0.22, 1.33, 5.84], "O47": [4.57, 4.8, 8.81], "O48": [4.4, 1.14, 7.47], "O49": [8.0, 5.59, 8.46], "O50": [9.63, 3.23, 7.26], "O51": [2.21, 7.55, 1.83], "O52": [7.51, 9.99, 11.02], "O53": [2.61, 8.08, 7.53], "O54": [3.04, 5.38, 3.61], "O55": [10.24, 8.73, 0.45], "O56": [9.45, 5.47, 3.42], "O57": [0.33, 7.6, 9.86], "O58": [11.9, 8.99, 7.14], "O59": [0.78, 7.37, 4.32], "O60": [3.47, 3.27, 6.62], "O61": [6.75, 5.18, 2.92], "O62": [2.16, 5.92, 8.65], "Sr63": [9.96, 6.74, 9.65], "Sr64": [6.41, 1.33, 10.59], "Sr65": [4.73, 6.64, 2.34], "Sr66": [5.03, 4.28, 4.93], "Sr67": [2.3, 3.32, 2.38], "Sr68": [2.48, 8.97, 5.35], "Sr69": [6.99, 7.32, 6.85], "Sr70": [1.75, 6.1, 11.19], "Sr71": [6.67, 0.59, 6.54], "Sr72": [11.78, 9.18, 2.56], "Sr73": [-0.04, 9.91, 10.06], "Sr74": [8.47, 0.95, 3.17], "Sr75": [4.3, 10.08, 8.4], "Sr76": [3.23, 9.9, 1.84], "Sr77": [10.38, 2.11, 9.43], "Sr78": [2.38, 1.46, 10.65], "Sr79": [1.27, 4.2, 7.23], "Sr80": [10.74, 3.95, 1.96], "Sr81": [6.41, 7.42, 10.43], "Sr82": [8.27, 7.2, 2.15], "Sr83": [10.73, 6.7, 5.3], "Ti84": [4.41, 4.39, 10.7], "Ti85": [0.86, 7.32, 8.16], "Ti86": [8.32, 4.26, 11.03], "Ti87": [5.77, 9.5, 4.38], "Ti88": [11.96, 0.8, 1.38], "Ti89": [1.63, 6.36, 3.08], "Ti90": [0.91, 0.54, 7.72], "Ti91": [4.81, 1.26, 2.72], "Ti92": [3.47, 1.47, 5.9], "Ti93": [6.34, 10.05, 1.13], "Ti94": [9.3, 10.22, 0.55], "Ti95": [7.97, 4.0, 7.76], "Ti96": [8.2, 10.2, 9.12], "Ti97": [0.95, 0.9, 4.45], "Ti98": [10.62, 2.98, 5.68], "Ti99": [3.86, 6.63, 7.9], "Ti100": [8.18, 4.41, 4.14], "Ti101": [8.75, 9.27, 4.61], "Ti102": [10.47, 10.13, 6.71], "Ti103": [6.5, 3.46, 2.02], "Ti104": [4.69, 3.03, 8.06], "H105": [4.57, 6.21, 6.35]}}, "gap_in_hse06_ev": 4.8, "gap_in_r2scan_ev": 3.48, "levels": [{"charges": "+1/0", "above_valence_edge_in_hse06_ev": 4.02, "below_conduction_edge_in_hse06_ev": 0.77, "above_valence_edge_in_r2scan_ev": 3.29, "notes_on_hse06": ["Here the spin changes on the atoms beside the H, and hardly on the H itself."]}, {"charges": "0/−1", "above_valence_edge_in_hse06_ev": 4.08, "below_conduction_edge_in_hse06_ev": 0.72, "above_valence_edge_in_r2scan_ev": 3.54, "notes_on_hse06": ["Here a carrier lies mainly on the film's atoms beyond the defect's first neighbours at charge −1, in a trap that the film has anyway or that the defect made."]}], "vertical_levels": [{"from_charge": "0", "to_charge": "+1", "above_valence_edge_in_hse06_ev": 2.77, "below_conduction_edge_in_hse06_ev": 2.03}], "states_in_hse06": [{"charge": "+1", "unpaired_electrons": 0, "lowest_of_the_charges_tried_at_fermi_levels": "below 4.02 eV", "formation_energy_in_hse06_ev": 0.62, "formation_energy_in_r2scan_ev": 1.57, "correction_included_in_hse06_ev": 0.07, "bonds_of_the_added_H": "Ti at 1.78, Sr at 2.61 Å", "unpaired_electrons_tried_in_either_method": [0], "starts": {"HSE06": 2, "r²SCAN": 7}, "largest_force_ev_per_angstrom": 0.028, "relaxed_positions_of_atoms_that_moved_over_0.15_angstrom": {"Sr69": [7.19, 7.34, 6.89], "Ti99": [3.76, 6.6, 8.06], "H105": [4.23, 6.12, 6.42]}}, {"charge": "0", "unpaired_electrons": 1, "carriers": "on or beside the defect", "lowest_of_the_charges_tried_at_fermi_levels": "above 4.02 eV and below 4.08 eV", "formation_energy_in_hse06_ev": 4.64, "formation_energy_in_r2scan_ev": 4.86, "bonds_of_the_added_H": "Ti at 1.88, Sr at 2.48 Å", "atoms_with_most_spin": [{"atom": "Ti99", "spin": 0.85, "from_the_added_atom_angstrom": 1.9, "bonds": "O at 1.82, H at 1.88, O at 1.97, O at 2.05, O at 2.16 Å"}], "other_minima": [{"uncorrected_energy_over_this_in_hse06_ev": -0.06, "unpaired_electrons": 1, "carriers": "some trapped elsewhere in the film"}], "unpaired_electrons_tried_in_either_method": [1], "starts": {"HSE06": 3, "r²SCAN": 13}, "largest_force_ev_per_angstrom": 0.021, "relaxed_positions_of_atoms_that_moved_over_0.15_angstrom": {"O58": [11.8, 9.0, 7.27]}}, {"charge": "−1", "unpaired_electrons": 2, "carriers": "some trapped elsewhere in the film", "lowest_of_the_charges_tried_at_fermi_levels": "above 4.08 eV", "formation_energy_in_hse06_ev": 8.72, "formation_energy_in_r2scan_ev": 8.4, "correction_included_in_hse06_ev": 0.18, "bonds_of_the_added_H": "Ti at 1.79, Sr at 2.55 Å", "atoms_with_most_spin": [{"atom": "Ti95", "spin": 0.89, "from_the_added_atom_angstrom": 4.3, "bonds": "O at 1.79, O at 2.00, O at 2.01, O at 2.17, O at 2.20 Å"}, {"atom": "Ti97", "spin": 0.8, "from_the_added_atom_angstrom": 6.6, "bonds": "O at 1.84, O at 1.94, O at 1.96, O at 2.06, O at 2.18 Å"}], "other_minima": [{"uncorrected_energy_over_this_in_hse06_ev": 0.06, "unpaired_electrons": 2}, {"uncorrected_energy_over_this_in_hse06_ev": 0.71, "unpaired_electrons": 0}], "unpaired_electrons_tried_in_either_method": [0, 2], "starts": {"HSE06": 3, "r²SCAN": 19}, "largest_force_ev_per_angstrom": 0.029, "relaxed_positions_of_atoms_that_moved_over_0.15_angstrom": {"O1": [6.22, 8.22, 1.05], "O4": [8.11, 3.16, 9.67], "O11": [4.85, 10.46, 11.34], "O15": [10.29, 4.33, 10.94], "O21": [7.69, 5.02, 5.75], "O22": [4.2, 6.1, -0.2], "O25": [0.0, 1.57, -0.08], "O27": [1.47, 10.48, 3.68], "O32": [8.05, 8.55, 9.08], "O33": [4.95, 7.72, 8.52], "O34": [9.72, 11.0, 10.21], "O36": [12.48, 13.26, 2.68], "O37": [5.95, 4.01, 0.25], "O38": [0.73, 5.2, 2.15], "O44": [2.24, 2.31, 4.64], "O45": [6.63, 11.15, 8.77], "O49": [7.96, 5.79, 8.46], "O52": [7.53, 10.51, 11.09], "O53": [2.49, 7.81, 7.38], "O58": [11.78, 8.93, 7.34], "O62": [2.09, 5.84, 8.79], "Sr63": [9.87, 6.87, 9.72], "Sr64": [6.46, 1.52, 10.59], "Sr69": [7.09, 7.49, 6.89], "Sr70": [1.6, 6.03, 11.26], "Sr75": [4.41, 10.18, 8.55], "Sr80": [10.79, 3.96, 2.17], "Sr81": [6.35, 6.97, 10.29], "Ti86": [8.55, 4.24, 11.13], "Ti95": [7.98, 4.15, 7.74], "Ti99": [3.7, 6.56, 8.08], "H105": [4.37, 6.15, 6.46]}}]}